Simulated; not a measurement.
{"formula": "KPmTe4", "space_group": "P4/nbm", "property": "relaxed structure and formation energy", "method": {"name": "r²SCAN+rVV10", "program": "our DFT code"}, "notes": ["A learned potential took the relaxation's first steps, and DFT finished it. No distortion of lower symmetry was looked for, except any that an order of spins or orbitals brings, so the crystal may be unstable against one.", "The values with spin–orbit coupling rest on a further run, with no atom moved. All the others leave it out. In our tests on six compounds, our DFT code and VASP differed by 0.01 eV per atom on average in the coupling's effect on the formation energy.", "The hull is built from a list of measured and predicted phases of these elements, in the same method. Most of those were relaxed by a learned potential and then loosely by DFT, which in a few left the potential's cell as it was.", "The density takes Pm's mass number as 145.", "The formation energy is relative to bcc K, double hcp Pm and trigonal Te.", "Our list of phases has no other structure of this formula, so none was compared.", "Pm is calculated as trivalent, with its 4f electrons held in the core, so their moment and levels are left out. Its PAW file is pslibrary's, regenerated with an added f projector that was set by agreement with VASP.", "Holding 4f in the core leaves false steps in formation energy from one lanthanide to the next. The energy above the hull mostly cancels these steps. A frozen 4f shell overstates the lanthanides' contraction. In our r²SCAN tests against measured cells, insulators' volumes were typically 2% too large with Pr or Nd and 1 to 2% too small with Dy to Tm, against 0.5% too large with Y, La or Lu.", "Promethium has no stable isotope, so this crystal is radioactive.", "Without spin–orbit coupling, a narrow gap in r²SCAN+rVV10 of a compound of Sb, Te, Hg or Tl can be too wide as well as too narrow.", "Its values with spin–orbit coupling are our DFT code's without it, plus the changes that VASP finds in r²SCAN, since our DFT code can't add it with our PAW files that hold 4f electrons in the core."], "caution": "Some of these results are doubtful; see the notes after them.", "structure": {"origin_choice": 2, "cell": {"a": 6.899, "c": 8.669}, "sites": [["K", "2a", 0.25, 0.25, 0], ["Pm", "2b", 0.25, 0.25, 0.5], ["Te", "8m", 0.1067, 0.8933, 0.2822]], "relaxed_in": "r²SCAN+rVV10", "before_relaxation": {"source": "a calculated one from the Alexandria database", "space_group": "P4/nbm", "origin_choice": 2, "cell": {"a": 6.924, "c": 8.98}, "sites": [["K", "2a", 0.25, 0.25, 0], ["Pm", "2b", 0.25, 0.25, 0.5], ["Te", "8m", 0.1053, 0.8947, 0.288]]}}, "values": {"formation_energy_eV_per_atom": -1.135, "energy_above_hull_meV_per_atom": 0, "band_gap_eV": 0.41, "gap_is_direct": false, "least_direct_gap_eV": 1.22, "density_g_per_cm3": 5.59, "volume_Å3_per_atom": 34.38, "magnetic_order_without_4f_moments": "none", "formation_energy_with_spin_orbit_eV_per_atom": -1.124, "band_gap_with_spin_orbit_eV": 0.36, "least_direct_gap_with_spin_orbit_eV": 1.15, "dimensions_of_bonding": 3, "is_polar": false, "nearest_neighbours_Å": {"Te–Te": 2.8, "Pm–Te": 3.26, "K–Te": 3.61}, "neighbours": {"K": "8 Te at 3.61 Å", "Pm": "8 Te at 3.26 Å [PmTe₈ square antiprism]", "Te": "1 Te at 2.80 Å, 2 Pm at 3.26 Å and 2 K at 3.61 Å"}, "lowest_mixture_of_other_formulas": [{"formula": "PmTe3", "space_group": "Cmcm", "share_of_atoms": 0.533, "formation_energy_eV_per_atom": -1.159, "structure_is_by_analogy": true}, {"formula": "K2Te3", "space_group": "Pnma", "share_of_atoms": 0.333, "formation_energy_eV_per_atom": -0.858, "structure_is_from": "the Materials Project"}, {"formula": "KPmTe2", "space_group": "R-3m", "share_of_atoms": 0.133, "formation_energy_eV_per_atom": -1.674, "structure_is_by_analogy": true}], "energy_above_that_mixture_meV_per_atom": -7}, "notes_on_the_results": {"notes": ["With a gap as narrow as this crystal's, r²SCAN+rVV10 can put the wrong valley lowest, as it does in Ge.", "Through its 8 Te, Pm shares edges with 4 Pm. That count leaves out K.", "The relaxed crystal is itself among the listed phases, one built by analogy with a form of KNdTe₄.", "No moments survive from a start with parallel spins.", "The band gap is indirect, from Γ to a point near k = (0.29, 0.29, 0). The least direct gap lies at Γ. Here k is in the reciprocal axes of the conventional cell.", "In VASP's r²SCAN, the gap with spin–orbit coupling is 0.37 eV, against 0.42 eV without it."], "on_the_method": {"known_error": "On compounds with a large volume per atom in our tests, it missed measured formation enthalpies by 0.06 eV per atom and volumes by 1.7% on average. Its competing phases and elements may have used any of our builds. Put on one zero, their energies agreed within 0.13 meV per atom in nine of ten, but about one magnetic run in fifty ended in another state."}}, "run_times": {"relaxation_and_ground_state": ["The learned potential PET-OMat, first guess at the structure, which DFT may not use (12 atoms): 9 s on 4 vCPUs (AMD EPYC).", "Our DFT code, r²SCAN+rVV10 single point, 3 runs (12 atoms): from 29 s (96 k-points) to 73 s (36 k-points, spin-polarised) on 4 vCPUs (Intel Xeon), summing to 2.3 min.", "Our DFT code, r²SCAN+rVV10 relaxation (12 atoms, 54 k-points, 7 steps): 29 s on 16 vCPUs (Intel Xeon).", "Our DFT code, r²SCAN+rVV10 single point with band energies (12 atoms, 64 k-points, bands at 39 k-points): 14 s on 16 vCPUs (Intel Xeon).", "Our DFT code, r²SCAN+rVV10 single point with band energies (12 atoms, 64 k-points, bands at 10 k-points): 21 s on 4 vCPUs (Intel Xeon)."]}}